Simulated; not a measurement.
{"formula": "In0.5Sc0.5TaO4", "space_group": "P2/c", "property": "random alloy", "of": {"alloy": "In1-xScxTaO4", "x": 0.5}, "method": {"name": "r²SCAN on a special quasirandom cell of 120 atoms, at 0 K and without the entropy of mixing; the gap is HSE06's without spin–orbit coupling, self-consistent on one k-point, plus what a dense mesh adds in the end members, and with degenerate band edges averaged", "program": "Our DFT code, and icet 4.0 for the arrangement", "known_error": "In our tests on 35 oxides of early transition metals to which it gave over 4 eV, HSE06's gap was always wider than the measured one, mostly an edge of absorption, by 1.0 eV on average; in 15 alloys, mostly of tetrahedral semiconductors, its bowing was 0.2 eV off on average."}, "notes": ["A point with no name holds a band edge of an end member, and in the alloy may lie on a valley's slope.", "The gap with spin–orbit coupling is HSE06's, less the 0.02 eV that the coupling takes from the end members' gaps in r²SCAN, in proportion.", "In our tests two codes' mixing energies differed by up to 1.3 meV per atom, which here would be 0.03 eV in the interaction parameter.", "The distances are means over each shared site's 6 nearest atoms.", "Coordinates of k are in the reciprocal axes of the conventional cell."], "structure": {"cell": {"a": 4.826, "b": 5.745, "c": 5.139, "beta": 91.35}, "sites": [[{"In": 0.5, "Sc": 0.5}, "2e", 0, 0.1775, 0.25], ["Ta", "2f", 0.5, 0.6757, 0.25], ["O", "4g", 0.2383, 0.1181, 0.597], ["O", "4g", 0.284, 0.395, 0.064]], "relaxed_in": "r²SCAN", "starting_structure": "one between the relaxed InTaO4 and ScTaO4, both begun in the structure of InTaO4, which is a measured one from the Crystallography Open Database"}, "values": {"band_gap_eV": 5.52, "band_gap_with_spin_orbit_eV": 5.5, "gap_type": "indirect", "valence_top_at": "near k = (0.33, 0, −0.26)", "conduction_bottom_at": "near k = (0.13, 0, 0.45)", "least_direct_gap_eV": 5.76, "gaps_to_the_conduction_edge_at_other_points_eV": {"near k = (0.12, 0, −0.36)": 5.69, "near k = (0.27, 0.5, −0.36)": 5.83, "near k = (0.05, 0.5, −0.34)": 5.87, "near k = (0.36, 0, 0.39)": 6.04}, "bowing_at_this_x_eV": 0.78, "end_members_gaps_in_this_structure_eV": {"InTaO4": 5.32, "ScTaO4": 5.84}, "mixing_energy_meV_per_atom": 2.5, "interaction_parameter_eV_per_shared_site": 0.061, "formation_energy_eV_per_atom": -3.054, "density_g_per_cm3": 7.57, "volume_Å3_per_atom": 11.87, "volume_above_vegards_law_percent": 0.0, "mean_nearest_neighbour_distances_Å": {"In–O": 2.16, "Sc–O": 2.12}}, "ground_state": {"method": "r²SCAN", "program": "our DFT code", "energy_above_hull_meV_per_atom": 3}, "repeats": [{"of": "a random alloy's supercell", "report": ["VASP and our DFT code each calculated the alloy's cell and its end members' again in r²SCAN, with the atoms held. The cell had fewer k-points than for its values, whose error the two codes share.", "VASP's mixing energy is 0.1 meV per atom lower, and its forces on the cell differ by up to 0.10 eV/Å.", "On those k-points the cell's gap is 4.41 eV in VASP, and 4.42 in our DFT code. HSE06 wasn't repeated."], "run_times": {"this_calculation": ["Our DFT code, r²SCAN single point with band energies (120 atoms, 1 k-point, bands at 2 k-points): 29 s on 16 vCPUs (AMD EPYC).", "Our DFT code, r²SCAN single point with band energies, 2 runs (12 atoms, bands at 2 k-points): 18 s (300 k-points) and 19 s (256 k-points) on 4 vCPUs (AMD EPYC)."]}}], "notes_on_the_results": {"notes": ["The bowing is of the gap from near k = (0.33, 0, −0.26) to near k = (0.13, 0, 0.45), which is 5.32 eV in InTaO4 and 6.11 in ScTaO4.", "The structure is the supercell's average, in InTaO4's symmetry, and the atoms lie up to 0.06 Å from its sites. A learned potential took the relaxation's first steps, and DFT finished it.", "The formation energy is relative to tetragonal In, hcp Sc (ferromagnetic in r²SCAN, unlike the real metal; the moments lower that metal by about 40 meV per Sc atom), bcc Ta and O₂ molecules."]}, "run_times": {"this_property": ["Our DFT code, r²SCAN single point, 3 runs (12 atoms): from 5 s (48 k-points) to 14 s (72 k-points, spin-polarised) on 4 vCPUs (Intel Xeon), summing to 30 s.", "Our DFT code, r²SCAN relaxation (12 atoms, 72 k-points, 6 steps): 8 s on 4 vCPUs (Intel Xeon).", "Our DFT code, r²SCAN single point with band energies (12 atoms, 72 k-points, bands at 149 k-points): 15 s on 16 vCPUs (Intel Xeon).", "Our DFT code, r²SCAN single point with band energies, 2 runs (12 atoms, 72 k-points): 6 s (bands at 20 k-points) and 7 s (bands at 21 k-points) on 4 vCPUs (Intel Xeon).", "Our DFT code, r²SCAN+SOC single point with band energies (12 atoms, 48 k-points, bands at 16 k-points): 6 s on 16 vCPUs (AMD EPYC).", "The learned potential PET-MAD, first guess at the structure, which DFT may not use (12 atoms): 13 s on 4 vCPUs (AMD EPYC).", "Our DFT code, r²SCAN single point, 5 runs (12 atoms): from 8 s (80 k-points) to 12 s (300 k-points) on 4 vCPUs (AMD EPYC), summing to 46 s.", "Our DFT code, r²SCAN relaxation, 3 runs (12 atoms): from 7 s (48 k-points, 2 steps) to 12 s (72 k-points, 6 steps) on 4 vCPUs (AMD EPYC), summing to 29 s.", "Our DFT code, r²SCAN relaxation (120 atoms, 2×2×2 k-mesh, 4 steps): 63 s on 16 vCPUs (AMD EPYC).", "Our DFT code, r²SCAN single point with band energies, 2 runs: 7 s (12 atoms, 72 k-points, bands at 147 k-points) and 40 s (120 atoms, 1 k-point, bands at 8 k-points) on 16 vCPUs (AMD EPYC).", "Our DFT code, r²SCAN single point with band energies, 4 runs (12 atoms): from 6 s (10 k-points, bands at 8 k-points) to 10 s (72 k-points, bands at 39 k-points) on 4 vCPUs (AMD EPYC), summing to 32 s.", "The learned potential PET-MAD, relaxations of the shaken end members, with the choice of their supercell (120 atoms): 55 s on 4 vCPUs (AMD EPYC).", "Our DFT code, HSE06 single point with band energies, 4 runs (12 atoms, bands at 8 k-points): from 11 s (40 k-points) to 18 s (10 k-points) on 16 vCPUs (AMD EPYC), summing to 57 s.", "icet and the learned potential PET-MAD, search for a special quasirandom structure, and its relaxation to start DFT from (120 atoms): 50 s on 4 vCPUs (AMD EPYC).", "Our DFT code, r²SCAN+SOC single point with band energies, 2 runs (12 atoms, 10 k-points, bands at 8 k-points): 12 s each on 4 vCPUs (AMD EPYC).", "Our DFT code, HSE06 single point with unfolded bands (120 atoms, 1 k-point, bands at 8 k-points): 59 min on 16 vCPUs (AMD EPYC).", "Together these used 17 vCPU-hours.", "Of these, the runs added for a random alloy's supercell (methods run: r²SCAN, a learned potential, HSE06, r²SCAN+SOC) used 17 vCPU-hours.", "A calculation may also rest on runs that weren't added for it.", "Its runs, timed or not, include those on its pure end members."]}}